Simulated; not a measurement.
{"formula": "LiNpBe2H8", "space_group": "P-3m1", "property": "effective masses", "method": {"name": "r²SCAN without spin–orbit coupling or phonons, as the bare bands' conductivity masses, averaged over each edge's carriers at 300 K", "program": "The DFT code and BoltzTraP2 26.3.1"}, "notes": ["A carrier's mass is the harmonic mean over directions.", "The distance to the next band is the least at one k-point, among the states within 0.1 eV of the edge.", "A density-of-states mass is that of one band with both spins which would hold as many carriers.", "The moments are held in their order, which a real crystal may have lost at 300 K. Another order, even of nearly the same energy, can halve or double a heavy mass.", "Values are capped at 50 mₑ. A heavier mass is only rough, and the interpolation's noise can make it far too light.", "In reality an actinide's 5f bands are much changed by spin–orbit coupling and by correlation, which are left out, so the figures for any edge that is made of them are only a rough guide.", "The remaining notes are on the crystal's structure and ground state.", "A partly filled 5f shell has several states in r²SCAN, and a calculation can end in one that is up to 0.1 eV per atom above the lowest, with another gap and another ranking of the magnetic orders.", "The ground state's moments on neptunium are the spins alone, without the orbital moments that spin–orbit coupling brings. The real moments on neptunium, and their order, may be quite different, or they may vanish.", "r²SCAN puts the filled 5f levels of neptunium too high and the empty ones too low, so the real gap may be much wider than r²SCAN's.", "With spin–orbit coupling a gap in r²SCAN is usually too narrow, so it needn't be nearer the real one than the gap without.", "r²SCAN can choose the wrong magnetic order, or give one to a crystal that really has none."], "caution": "Some of these results are doubtful; see the notes after them.", "structure": {"cell": {"a": 4.519, "c": 6.541}, "sites": [["Li", "1a", 0, 0, 0], ["Np", "1b", 0, 0, 0.5], ["Be", "2d", "1/3", "2/3", 0.2697], ["H", "2d", "1/3", "2/3", 0.4994], ["H", "6i", 0.1607, 0.8393, 0.2145]], "relaxed_in": "r²SCAN", "starting_structure": "a calculated one from the Alexandria database"}, "values": {"electron_mass_mₑ": 0.83, "electron_masses_by_direction_mₑ": {"in the ab plane": 0.61, "along c": 3.1}, "electron_density_of_states_mass_mₑ": 0.98, "effective_density_of_conduction_states_at_300_K_per_cm3": 2.4e+19, "conduction_bottom_at": "A", "distance_to_the_next_conduction_band_of_its_spin_eV": 0.0, "distance_to_the_conduction_bottom_of_the_other_spin_eV": 0.65, "hole_mass_mₑ": 39, "hole_masses_by_direction_mₑ": {"in the ab plane": 26, "along c": "over 50"}, "hole_density_of_states_mass_mₑ": 24, "effective_density_of_valence_states_at_300_K_per_cm3": 3e+21, "valence_top_at": "A", "distance_to_the_next_valence_band_of_its_spin_eV": 0.0, "distance_to_the_valence_top_of_the_other_spin_eV": 2.29}, "ground_state": {"method": "r²SCAN", "program": "dft", "energy_above_hull_meV_per_atom": 12, "magnetic_order": "ferromagnetic", "kind_of_order_is_decided_in_this_method": false}, "notes_on_the_results": {"notes": ["Two bands of one spin meet at the conduction bottom, to within 5 meV.", "Holes, whose edge lies at A: 26.4 mₑ in the ab plane and 1900 along c, with a harmonic mean of 39.3. Their density-of-states mass, that of one band with both spins which would hold as many carriers as all their valleys do, is 24.0 mₑ. At the edge's own wavevector, the next band of its spin lies 0.09 eV lower. Among the states within 0.1 eV of the edge, that vertical distance falls to zero. The other spin's edge lies about 2.29 eV lower.", "The gap of these bands, 1.48 eV, is well under HSE06's, 2.53, so their edges may be other states than the real ones, or have other shapes.", "The remaining notes are on the crystal's structure and ground state.", "The magnetic order is undecided, since the lowest states are too close to rank with confidence.", "The gap depends on the order: in r²SCAN and on the same k-points, another state, with opposed spins and no net moment, has a gap that is 0.07 eV wider."], "on_the_method": {"known_error": "We have no test on magnets or on bands as narrow as its holes', whose masses depend strongly on the functional, and whose real carriers often hop as small polarons."}}, "run_times": {"this_property": ["r²SCAN single point with band energies, 5 runs (12 atoms, 384 k-points, spin-polarised): from 5 s (bands at 89 k-points) to 14 s (bands at 320 k-points) on 16 vCPUs (Intel Xeon), summing to 48 s.", "r²SCAN single point with band energies (12 atoms, 384 k-points, bands at 1 k-point, spin-polarised): 18 s on 4 vCPUs (Intel Xeon).", "BoltzTraP2, band interpolation and Boltzmann transport (12 atoms, 6 bands, 212 irreducible k-points): 7 s on 4 vCPUs (Intel Xeon).", "Together these used 14 vCPU-minutes."]}}